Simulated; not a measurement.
{"formula": "CdIn4P4S", "space_group": "R3m", "property": "surface energy and band edges", "of": {"face": "(1 0 -1 1)", "terminations": ["half a plane of In, with S at 0.54 Å beneath it as cut", "half a plane of In, with P at 0.18 Å and Cd at 0.72 Å beneath it as cut"]}, "method": {"name": "r²SCAN+rVV10 on a slab", "program": "dft"}, "notes": ["The cut leaves half of one plane on each side, and a face that ends in a whole plane can have very different values.", "The cut breaks 7.1 In–P (2.53 to 2.57 Å) and 2.8 Cd–S (2.59 Å) bonds per nm², for the two new faces together.", "The slab's two sides differ, so its energy and stress are their means, and any pair of numbers is in the order of the terminations.", "The slab is bare and stoichiometric. A learned potential (PET-OMat) chose its cut."], "caution": "Some of these results are doubtful; see the notes after them.", "values": {"mean_surface_energy_J_per_m2": null, "ionisation_energy_eV": null, "electron_affinity_eV": null}, "structure": {"cell": {"a": 4.156, "c": 50.997}, "sites": [["Cd", "3a", 0, 0, 0], ["In", "3a", 0, 0, 0.1988], ["In", "3a", 0, 0, 0.3988], ["In", "3a", 0, 0, 0.5985], ["In", "3a", 0, 0, 0.7988], ["P", "3a", 0, 0, 0.0491], ["P", "3a", 0, 0, 0.2492], ["P", "3a", 0, 0, 0.4491], ["P", "3a", 0, 0, 0.8491], ["S", "3a", 0, 0, 0.6475]], "relaxed_in": "r²SCAN+rVV10", "starting_structure": "a calculated one, made by putting other elements into a structure from the Materials Project or the Crystallography Open Database and relaxing it with the learned potential PET-OMat", "slab": {"atoms": 100, "thickness_A": 18.0, "surface_cell": {"a": 8.31, "b": 17.17, "gamma": 97.0}}}, "ground_state": {"method": "r²SCAN+rVV10", "program": "dft", "energy_above_hull_meV_per_atom": 8, "magnetic_order": "none"}, "notes_on_the_results": {"notes": ["As cut, the slab has an electric field inside, from a polar cut or from charge that passes between its sides, and it wasn't relaxed. Another termination of this face needn't have one. Such a field tilts a slab's levels, and makes its energy depend on its thickness. So its figures are unreliable, and none is given as a value.", "The remaining notes are on the crystal's structure and ground state.", "At its size, the gap in r²SCAN+rVV10 is typically 20 to 40% too narrow, by our tests, and can be under half the real one."], "on_the_method": {"known_error": "None applies, since it gives no value."}}, "run_times": {"this_property": ["The learned potential PET-OMat, first guess at the structure, which DFT may not use (10 atoms): 10 s on 4 vCPUs (AMD EPYC).", "The learned potential PET-OMat, screening and relaxations of candidate slabs, 4 runs (at most 128 atoms): from 50 s (1 face) to 4.3 min (14 faces) on 16 vCPUs (AMD EPYC), summing to 8.6 min.", "r²SCAN+rVV10 relaxation in a fixed cell, 4 runs (cell with vacuum): from 46 s (50 atoms, 6 k-points, 5 steps) to 2.4 min (80 atoms, 8 k-points, 6 steps) on 16 vCPUs (AMD EPYC), summing to 6.1 min.", "r²SCAN+rVV10 single point, 22 runs: from 8 s (10 atoms, 119 k-points) to 9.0 min (100 atoms, 28 k-points, cell with vacuum) on 16 vCPUs (AMD EPYC), summing to 54 min.", "r²SCAN+rVV10 single point (10 atoms, 136 k-points): 27 s on 4 vCPUs (AMD EPYC).", "r²SCAN+rVV10 single point with band energies, 2 runs (80 atoms, cell with vacuum): 3.0 min (7 k-points, bands at 15 k-points) and 3.1 min (8 k-points, bands at 17 k-points) on 16 vCPUs (AMD EPYC).", "r²SCAN+rVV10 single point with band energies (10 atoms, 100 k-points, bands at 1 k-point): 13 s on 4 vCPUs (AMD EPYC).", "HSE06 single point (10 atoms, 100 k-points): 22 s on 16 vCPUs (AMD EPYC).", "HSE06 single point, 2 runs (50 atoms, cell with vacuum): 17 min (3 k-points) and 30 min (4 k-points) on 16 vCPUs (AMD EPYC).", "Together these used 33 vCPU-hours.", "These runs were for 7 cuts of its faces together."]}}